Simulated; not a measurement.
{"formula": "Sc8P4S3", "space_group": "C2/m", "property": "electric field gradients and quadrupole couplings", "method": {"name": "r²SCAN", "program": "dft", "known_error": "In our tests on 74 crystals, 83 quadrupole couplings of various elements lay typically 10% from the measured ones, and within 25% four times in five, though small ones can be far off."}, "notes": ["The gradients are for atoms at rest. Vzz is the tensor's principal value of largest size. A coupling is the size of eQVzz/h, for the isotope's tabulated quadrupole moment Q (Stone, IAEA, INDC(NDS)-0833, 2021). A site's number counts its element's sites in the structure's order."], "caution": "Some of these results are doubtful; see the notes after them.", "values": {"sites": {"Sc1": {"Vzz_1e21_V_per_m2": -2.39, "asymmetry": 0.56, "Vzz_axis": "along a (towards a neighbouring P)", "isotope": "45Sc", "quadrupole_coupling_size_MHz": 12.7, "highest_NQR_line_MHz": 2.64}, "Sc2": {"Vzz_1e21_V_per_m2": 2.07, "asymmetry": 0.99, "isotope": "45Sc", "quadrupole_coupling_size_MHz": 11.0, "highest_NQR_line_MHz": 2.11}, "Sc3": {"Vzz_1e21_V_per_m2": 1.17, "asymmetry": 0.67, "Vzz_axis": "along b (towards a neighbouring S)", "isotope": "45Sc", "quadrupole_coupling_size_MHz": 6.22, "highest_NQR_line_MHz": 1.27}, "Sc4": {"Vzz_1e21_V_per_m2": -1.79, "asymmetry": 0.6, "Vzz_axis": "along b (towards a neighbouring P)", "isotope": "45Sc", "quadrupole_coupling_size_MHz": 9.52, "highest_NQR_line_MHz": 1.96}, "P1": {"Vzz_1e21_V_per_m2": 0.07, "asymmetry": 0.69}, "P2": {"Vzz_1e21_V_per_m2": 0.69, "asymmetry": 0.0}, "P3": {"Vzz_1e21_V_per_m2": -0.54, "asymmetry": 0.9}, "S1": {"Vzz_1e21_V_per_m2": -0.79, "asymmetry": 0.68, "isotope": "33S", "quadrupole_coupling_size_MHz": 1.33, "highest_NQR_line_MHz": 0.715}, "S2": {"Vzz_1e21_V_per_m2": 0.73, "asymmetry": 0.52, "isotope": "33S", "quadrupole_coupling_size_MHz": 1.22, "highest_NQR_line_MHz": 0.636}}}, "structure": {"cell": {"a": 10.465, "b": 10.478, "c": 7.399, "beta": 134.86}, "sites": [["Sc", "4g", 0, 0.2457, 0], ["Sc", "4h", 0, 0.2536, 0.5], ["Sc", "4i", 0.2465, 0, 0.4887], ["Sc", "4i", 0.249, 0, 0.0029], ["P", "2a", 0, 0, 0], ["P", "2d", 0, 0.5, 0.5], ["P", "4e", 0.25, 0.25, 0], ["S", "2c", 0, 0, 0.5], ["S", "4f", 0.25, 0.25, 0.5]], "relaxed_in": "r²SCAN", "starting_structure": "a calculated one from the Alexandria database"}, "ground_state": {"method": "r²SCAN", "program": "dft", "energy_above_hull_meV_per_atom": 20, "magnetic_order": "none"}, "notes_on_the_results": {"notes": ["At P1, P2, P3, S1 and S2, a coarser mesh of k-points may change the gradient by up to a quarter, or by 0.04 × 10²¹ V/m² where it is small.", "Where the asymmetry is near 1, Vzz's sign and axis say little."]}, "run_times": {"this_property": ["r²SCAN single point with electric field gradients, 2 runs (15 atoms): 10 s (300 k-points) and 23 s (9×9×9 k-mesh) on 16 vCPUs (AMD EPYC)."]}}